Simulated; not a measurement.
{"formula": "BaGa2Ge2O8", "space_group": "P2_1/c", "property": "point defect", "of": {"defect": "Ga vacancy", "site": ["Ga", "4e", 0.4328, 0.0798, 0.7288]}, "method": {"name": "r²SCAN supercell at one k-point, searched from several starting structures in PBEsol, corrected for its size, and set against HSE06's band edges", "program": "VASP 6.6.1, with our DFT code for the band edges and the permittivity, and pydefect 0.10.1 for the correction", "known_error": "This sort of defect wasn't checked systematically, but donors' levels deeper than 0.1 eV were 0.4 eV from measured ones on average, and anion vacancies' 0.6 eV; formation energies were 0.5 eV off for Schottky and Frenkel pairs, nearly all in halides, and a like calculation of neutral oxygen vacancies was 0.8 eV off."}, "notes": ["The remaining notes are on the crystal's structure and ground state.", "The gap in r²SCAN is typically 20 to 30% too narrow, by our tests."], "caution": "Some of these results are doubtful; see the notes after them.", "values": {"stable_charges": null, "transition_levels": null, "formation_energy_with_fermi_level_at_valence_band_top_eV": null, "formation_energy_with_fermi_level_in_mid_gap_eV": null}, "structure": {"cell": {"a": 8.794, "b": 9.954, "c": 9.372, "beta": 90.32}, "sites": [["Ba", "4e", 0.2499, 0.0879, 0.1087], ["Ga", "4e", 0.0712, 0.6919, 0.0615], ["Ga", "4e", 0.4328, 0.0798, 0.7288], ["Ge", "4e", 0.0628, 0.0835, 0.7355], ["Ge", "4e", 0.4386, 0.6961, 0.065], ["O", "4e", 0.006, 0.0771, 0.3027], ["O", "4e", 0.0587, 0.6336, 0.6257], ["O", "4e", 0.0629, 0.1916, 0.5898], ["O", "4e", 0.2447, 0.0879, 0.8137], ["O", "4e", 0.2609, 0.6433, 0.0065], ["O", "4e", 0.4297, 0.1906, 0.5746], ["O", "4e", 0.4411, 0.6363, 0.624], ["O", "4e", 0.4928, 0.0896, 0.2992]], "relaxed_in": "r²SCAN", "starting_structure": "a measured one from the Crystallography Open Database"}, "ground_state": {"method": "r²SCAN", "program": "our DFT code", "energy_above_hull_meV_per_atom": 0, "magnetic_order": "none"}, "notes_on_the_results": {"notes": ["Charges from +3 to −3 were calculated, in a supercell of 104 atoms whose images lie 12.8 Å apart. There, at one mean-value k-point, away from Γ, VASP relaxed 60 defect structures with PBEsol, and then, with r²SCAN, the best at each charge that the defect held. A relaxation stops, often at its first step in the second functional, once it is predicted to gain under 4 meV more in the first or 8 meV in the second, and that gain is counted. One that runs out of steps may have up to 50 meV left. The size correction (after Kumagai and Oba) uses a static permittivity of 7.1 to 7.3 by axis. Of two sites it is on the one that is lowest at a charge of −3, by 0.99 eV in PBEsol. Its other charges were started only there, and on another site its levels may differ.", "The band edges are HSE06's, by our DFT code, 5.3 eV apart. Aligned by the mean electrostatic potential, HSE06's valence-band top lies 0.83 eV below r²SCAN's, and its conduction-band bottom 0.38 eV above r²SCAN's, whose gap is 4.11 eV with the supercell's settings. Unless it is said below, a deep level stays put while those edges move, so its depth changes by that edge's shift.", "The defect's levels aren't settled, since at a charge of 0 a run didn't finish or didn't settle, and at a charge of +3 the whole cell rearranged. Started from the same rearrangement, the perfect supercell gains nothing that matters in PBEsol, so the rearrangement is the defect's own, and reaches too far for this cell.", "The study goes on without counting those runs of the defect, so none of the numbers below is settled. As the Fermi level rises through the gap, the defect's charge goes from +3 to +2, then +1, then −1, then −3. (+3/+2) lies 0.04 eV above the valence-band top and 5.29 eV below the conduction-band bottom. (+2/+1) lies 1.04 eV above the valence-band top and 4.28 eV below the conduction-band bottom. (+1/−1) lies 2.11 eV above the valence-band top and 3.21 eV below the conduction-band bottom. It takes more than one electron at once, but there the charge 0 lies 0.05 eV higher, so near that a negative U isn't shown. (−1/−3) lies 3.23 eV above the valence-band top and 2.09 eV below the conduction-band bottom. It takes more than one electron at once, but there the charge −2 lies 0.03 eV higher, so near that a negative U isn't shown.", "At a charge of −3, one O atom nearby moves 1.1 Å away from the site, and then has 1 Ge at 1.76 Å, 1 Ga at 2.04 Å and 1 Ba at 2.62 Å, while 3 other O atoms move 0.6 to 0.7 Å. At a charge of −1, its 4 nearest O (at first 1.82 to 1.85 Å away) move by up to 0.5 Å outwards and 0.5 Å inwards, and two O have formed a bond of 1.44 Å. At a charge of +1, one O atom nearby moves 1.1 Å, and then has 1 O at 1.46 Å, while 5 other O atoms move 0.6 to 1.1 Å, and 4 atoms have between them formed 2 O–O bonds of 1.46 Å. At a charge of +2, with one unpaired electron and 83% of the atoms' spin on two O, one O atom nearby moves 2.1 Å, into the empty site, and then has 2 O at 1.40 to 1.45 Å. At a charge of +3, one O atom nearby moves 2.2 Å, into the empty site, and then has 3 O at 1.43 to 1.49 Å.", "Formation energy, not settled: 5.21 eV with the Fermi level in mid-gap (2.57 eV at the valence-band top and −1.63 eV at the conduction-band bottom), under the conditions of growth that favour the defect most, with a chemical potential, counted from the element at 0 K, of −3.67 eV for Ga, in equilibrium with O₂ gas at 1000 K and 1 bar, solid BaGe₄O₉ from the Materials Project and solid BaGeO₃ from OQMD. Under the conditions that favour it least, it costs 2.71 eV more. Where the energy is below zero, the defect would form until it had moved the Fermi level.", "At a charge of +1 the defect can capture an electron from the conduction-band bottom, which frees 3.16 eV. Its luminescence isn't settled, since its levels aren't, so these numbers are only for information. The atoms then rearrange, by 20.0 amu^½ Å in mass-weighted distance, and give 3.04 eV to phonons, so the emission peaks at 0.12 eV. Of that relaxation, 0.26 eV is the correction for the cell's size, mostly for the ions' polarisation beyond it. The motion and its forces are only those within the cell. An atom moves by 1.5 Å or more, so that distance is too long if a like site lies nearer. By the forces that set off that motion, the phonons' mean energy is 18 meV, and so the Huang–Rhys factor is 169. That makes the band 0.55 eV wide at half its height in the cold, and 0.95 eV at 300 K. The two states' parabolas cross 0.00 eV up, which is the classical barrier to capture without light. Any error in HSE06's gap passes into these energies. This capture is at the level (+1/0), 2.16 eV above the valence-band top and 3.16 eV below the conduction-band bottom. That isn't among the levels above, since the state at a charge of 0 misses being stable by 0.05 eV where it comes nearest. In that state, with one unpaired electron and 80% of the atoms' spin on two O, its 4 nearest O (at first 1.82 to 1.85 Å away) move by up to 0.3 Å outwards and 0.5 Å inwards, and two O have formed a bond of 1.45 Å.", "At a charge of +3 and 0 at least one starting structure didn't settle, or rearranged the whole cell, and is left out. At a charge of −1 or above, the vacancy's holes can bond the anions around it in many ways. So further starting structures brought those anions together, or moved one towards the empty site. The most promising new structures, if any, were also relaxed in r²SCAN, and count where it finds them clearly lower. A still lower one isn't ruled out. That near the valence-band top, and at so high a charge, (+3/+2) may not lie in the gap at all, given the error of the correction for the cell's size.", "These further numbers aren't settled. Another state at a charge of +3 isn't counted, since the whole cell rearranged. If it is counted, then by r²SCAN's own states, at +3, +2, +1, 0, −1, −2 and −3, (+3/+2) lies 0.74 eV above the valence-band top.", "At a charge of +3 it has in effect become O on Ga's site beside a vacancy of O. No barrier to that change was calculated, so a plain vacancy may persist, with other levels. Only the nearest neighbours are listed, so longer bonds may be left out.", "The remaining notes are on the crystal's structure and ground state.", "An estimate puts this formula's other structure higher. It rests on a stored DFT result in our DFT code's r²SCAN+rVV10, shifted by a fit to the scale of our DFT code's r²SCAN. Only the shift depends on a structure that a learned potential relaxed."]}, "run_times": {"this_property": ["Our DFT code, r²SCAN single point (52 atoms, 16 k-points): 18 s on 16 vCPUs (AMD EPYC).", "Our DFT code, HSE06 single point with band energies (52 atoms, 8 k-points, bands at 1 k-point): 3.6 min on 32 vCPUs (AMD EPYC).", "Our DFT code, r²SCAN single point with band energies (52 atoms, 24 k-points, bands at 4 k-points): 23 s on 16 vCPUs (AMD EPYC).", "Our DFT code, r²SCAN DFPT Γ-point phonons, permittivity and Born charges with their ground state (52 atoms, 16 k-points, further k-points of its own for the field's response): 4.8 min on 16 vCPUs (AMD EPYC).", "pydefect, finite-size charge corrections, 64 runs: 2 to 3 s each on 4 vCPUs (AMD EPYC), summing to 2.4 min.", "Its runs, timed or not, include those on the perfect crystal, and any on an element, but not those behind its hull of competing phases."]}}